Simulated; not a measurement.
{"formula": "Ba6RhO2", "space_group": "C2/m", "property": "orbital make-up of the electronic states", "method": {"name": "r²SCAN+rVV10, with Löwdin's projections of the states", "program": "our DFT code", "known_error": "In our tests on 61 crystals, our DFT code and VASP agreed within 0.05 eV on a centre and 1 point on a share nine times in ten, but another choice of orbitals often changes a share by 10 to 60% of itself, and typically moves a centre by 0.1 eV, or by 0.3 for an early metal's d and 0.7 for a metal's p."}, "notes": ["Our DFT code projects the states on free atoms' orbitals, made orthogonal by Löwdin's method, and our own script averages over energy, so counts and shares are approximate.", "A shell's centre is the mean energy of the middle 80% of its filled states, over all its element's atoms, and its marks are the means around their 10% and 90% points. Its count includes its share of the bonds, so a formally empty shell has one too.", "What a shell has below the lowest energy that is counted, as in the 2s bands of N, O and F, is left out, so its count can be short.", "Energies are from the Fermi level, and states are counted down to −12 eV, or −17 for Ba 5p. A shell may have gaps between its marks, so its centre is a mean and needn't be a level. Weight in a distant band can pull a mark far out, and the centre too.", "Densities of states are of both spins, and are converged to about 5%, except beside narrow peaks and in dips. Those at the Fermi level are averaged over about 0.1 eV, so beside a steep edge they take in its tail.", "The rest of the states lies in shells that aren't named, such as most elements' outer s, or in no orbital, as between the atoms. Most metals' empty p shells aren't projected on, so their neighbours' counts and shares take in part of that weight.", "The empty d shell of Ba is projected on for the shares, and not for the counts.", "The d shell of Ba is wide enough to take in part of the neighbours' states, so its weight at the Fermi level can be too high.", "These states are calculated without spin–orbit coupling, which would split Ba 5p."], "structure": {"cell": {"a": 14.506, "b": 4.355, "c": 12.163, "beta": 95.23}, "sites": [["Ba", "4i", 0.1115, 0, 0.2422], ["Ba", "4i", 0.1738, 0, 0.5852], ["Ba", "4i", 0.3769, 0, 0.0725], ["Rh", "2a", 0, 0, 0], ["O", "4i", 0.2324, 0, 0.3961]], "relaxed_in": "r²SCAN+rVV10", "starting_structure": "a calculated one from the Alexandria database"}, "values": {"filled_shells": {"Ba 5p": {"electrons_per_atom": 5.9, "centre_eV": -13.87, "lower_mark_eV": -14.2, "upper_mark_eV": -13.2}, "Rh 4d": {"electrons_per_atom": 9.1, "centre_eV": -1.59, "lower_mark_eV": -2.0, "upper_mark_eV": -1.3}, "O 2p": {"electrons_per_atom": 5.3, "centre_eV": -3.43, "lower_mark_eV": -3.7, "upper_mark_eV": -3.2}}, "states_at_the_fermi_level_per_eV_per_atom": 0.43, "mean_states_per_eV_per_atom_in_ranges_from_the_fermi_level": {"−1.5 to 0 eV": 0.7, "−0.3 to 0 eV": 0.5, "0 to 0.3 eV": 0.38, "0 to 1.5 eV": 0.79}, "shares_at_the_fermi_level_percent": {"Ba 5d": 70, "Rh 4d": 2, "O 2p": 1, "the rest": 27}, "states_at_the_fermi_level_per_eV_per_atom_of_its_element": {"Ba 5d": 0.45, "Rh 4d": 0.068, "O 2p": 0.028}}, "ground_state": {"method": "r²SCAN+rVV10", "program": "our DFT code", "energy_above_hull_meV_per_atom": null, "magnetic_order": "antiferromagnetic"}, "notes_on_the_results": {"notes": ["Within 1.5 eV of the Fermi level the density of states, per eV and atom and averaged over about 0.1 eV, is highest (1.86) at the lower end of that range. Within 1.5 eV of the Fermi level it is lowest (0.34) at +0.10 eV.", "The remaining notes are on the crystal's structure and ground state.", "The spin density's absolute value adds up to 2.24 μB per formula unit, and the moments within atomic spheres, without their signs, to 0.06. Before it's relaxed, this state lies 15.6 meV per atom below the one without spin. Another pattern of the spins is too close in energy to rank, so the pattern is in doubt, and with it the bands near the Fermi level. DFT often gives a metal weak moments that the real one lacks, so this one's may not be real.", "The lowest ferrimagnetic state lies 5.2 meV per atom above this one, with the full k-points and before either is relaxed.", "The energy above the hull has no value, since the competing phases weren't searched for spins that no one atom holds, which could lower them too. The crystal's state without spin lies at least 99 meV per atom above the hull, by our list of measured and predicted phases in the same method, and perhaps much more."]}, "run_times": {"this_property": ["Our DFT code, r²SCAN+rVV10 single point with density of states, 2 runs (18 atoms, 243 k-points, 768-point k-mesh for the density of states, spin-polarised): 16 to 19 min each on 16 vCPUs (Intel Xeon).", "Our DFT code, r²SCAN+rVV10 single point with density of states, 2 runs (18 atoms, 243 k-points, 768-point k-mesh for the density of states, spin-polarised): 16 to 23 min each on 32 vCPUs (Intel Xeon).", "Together these used 30 vCPU-hours.", "Of these, the runs added for the analysis of the shells (methods run: r²SCAN+rVV10) used 18 vCPU-hours.", "Of these, the runs added for the analysis of the Fermi level (methods run: r²SCAN+rVV10) used 13 vCPU-hours.", "A calculation may also rest on runs that weren't added for it."]}}